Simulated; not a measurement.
{"formula": "BaCuBe2F8", "space_group": "C2/m", "property": "a calculation that gave no result", "of": {"calculation": "magnetocrystalline anisotropy", "settings": {"functional": "r2SCAN", "self-consistent": false}}, "method": {"name": "magnetocrystalline anisotropy, for the crystal as relaxed in r²SCAN+U (U = 3 eV on Cu)", "program": "dft"}, "notes": ["The remaining notes are on the crystal's structure and ground state.", "In our tests on five chlorides and bromides, the gap in r²SCAN with a U was up to 1.5 eV too narrow. We have tested no fluoride, whose gap may be several eV too narrow.", "r²SCAN+U can choose the wrong magnetic order, or give one to a crystal that really has none."], "caution": "The crystal's structure or ground state is in some doubt; see the notes after the results.", "structure": {"cell": {"a": 7.885, "b": 5.318, "c": 7.68, "beta": 97.52}, "sites": [["Ba", "2a", 0, 0, 0], ["Cu", "2c", 0, 0, 0.5], ["Be", "4i", 0.3788, 0, 0.7124], ["F", "4i", 0.2375, 0, 0.5546], ["F", "4i", 0.3158, 0, 0.8975], ["F", "8j", 0.0106, 0.2603, 0.2956]], "relaxed_in": "r²SCAN+U (U = 3 eV on Cu)", "starting_structure": "a calculated one from the Alexandria database"}, "ground_state": {"method": "r²SCAN+U", "program": "dft", "energy_above_hull_meV_per_atom": 37, "magnetic_order": "ferromagnetic", "kind_of_order_is_decided_in_this_method": false}, "notes_on_the_results": {"notes": ["The anisotropy is not settled, since second variation couldn't be solved, and self-consistent runs alone aren't made for an order of so low a symmetry. The finest k-mesh has 63 points, with a smearing of 0.05 eV.", "The remaining notes are on the crystal's structure and ground state.", "The magnetic order is undecided, since the lowest states are too close to rank with confidence.", "The gap depends on the order: in r²SCAN+U and on the same k-points, another state, with opposed spins and no net moment, has a gap that is 0.12 eV wider."]}, "run_times": {"this_calculation": ["r²SCAN single point with force-theorem magnetic anisotropy, stopped by an error (12 atoms, 63 k-points, spin-polarised): 18 s on 16 vCPUs (Intel Xeon).", "r²SCAN single point (12 atoms, 63 k-points, spin-polarised): 37 s on 4 vCPUs (Intel Xeon).", "pymatgen, Ewald sums of magnetic dipoles: 1 s on 4 vCPUs (AMD EPYC).", "Together these used 7.3 vCPU-minutes."]}}